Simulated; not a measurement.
{"solid": "Rh2Al9", "about": "A crystal that was tested as a rival to conductors in their atomic layer deposition. It may be unstable, or no solid at these temperatures. It was relaxed from a database's structure, with no shaking. No other forms were searched, so this needn't be the lowest or the usual one.", "method": "Plane-wave PAW DFT, with no Hubbard U or spin–orbit coupling. rev-vdW-DF2 made the structures, and the other functionals are single points on those. Each energy had a search for lower electronic states, and is extrapolated to no smearing. optB88-vdW is close kin to rev-vdW-DF2, so their agreement shows little, and RPBE has no dispersion, which leaves layered and molecular crystals strained or unbound. Every functional's thermal terms come from rev-vdW-DF2's harmonic phonons (by phonopy), at a fixed volume, with no electronic, magnetic or configurational entropy. Melting, sublimation and other changes of phase are ignored.", "lab_check": "Against 26 measured enthalpies of formation of silicides and aluminides, the mean absolute error was 0.032 eV an atom (5.9% of the mean size) in rev-vdW-DF2, 0.046 (8.6%) in r²SCAN+rVV10, 0.049 (9.1%) in optB88-vdW and 0.026 (4.8%) in RPBE. In rev-vdW-DF2, 226 differences between them of over 0.1 eV an atom (0.29 on average) were 15% off, and 100% had the right sign. So rev-vdW-DF2 met our pass mark (0.07 eV an atom and 15%, with differences under 50% off and 85% right in sign). Other solids weren't checked.", "formation_in_eV_an_atom": {"from": "solid Rh and solid Al", "static_energy": {"rev-vdW-DF2": -0.501, "r²SCAN+rVV10": -0.506, "optB88-vdW": -0.523, "RPBE": -0.491}, "agreement_on_that": "The methods agree on the sign, and range over 0.03 eV an atom, or 6% of their mean.", "enthalpy_at_298_K": {"rev-vdW-DF2": -0.499, "r²SCAN+rVV10": -0.504, "optB88-vdW": -0.521, "RPBE": -0.489}, "free_energy_at_200_°C": {"rev-vdW-DF2": -0.49, "r²SCAN+rVV10": -0.495, "optB88-vdW": -0.512, "RPBE": -0.48}, "free_energy_at_300_°C": {"rev-vdW-DF2": -0.488, "r²SCAN+rVV10": -0.493, "optB88-vdW": -0.51, "RPBE": -0.478}, "free_energy_at_400_°C": {"rev-vdW-DF2": -0.486, "r²SCAN+rVV10": -0.491, "optB88-vdW": -0.508, "RPBE": -0.476}}, "in_rev-vdW-DF2": {"space_group": "P2_1/c (14)", "volume_in_Å³_an_atom": 16.21, "shortest_distances_in_Å": {"Al–Al": 2.744, "Al–Rh": 2.459}, "structure": {"cell": {"a_Å": 6.356, "b_Å": 6.447, "c_Å": 8.735, "alpha": 90.0, "beta": 94.935, "gamma": 90.0}, "fractional_positions": "Al 0.5000 0.5000 0.0000; Al 0.5000 0.0000 0.5000; Al 0.2890 0.3938 0.4598; Al 0.7110 0.8938 0.0402; Al 0.1000 0.4802 0.7296; Al 0.9000 0.9802 0.7704; Al 0.9000 0.5198 0.2704; Al 0.1000 0.0198 0.2296; Al 0.1113 0.6958 0.0034; Al 0.8887 0.1958 0.4966; Al 0.8887 0.3042 0.9966; Al 0.1113 0.8042 0.5034; Al 0.4039 0.7875 0.7730; Al 0.5961 0.2875 0.7270; Al 0.5961 0.2125 0.2270; Al 0.4039 0.7125 0.2730; Al 0.2890 0.1062 0.9598; Al 0.7110 0.6062 0.5402; Rh 0.2357 0.3766 0.1684; Rh 0.7643 0.8766 0.3316; Rh 0.7643 0.6234 0.8316; Rh 0.2357 0.1234 0.6684"}, "phonons": {"atoms_in_the_supercell": 44, "highest_in_cm⁻¹_with_no_LO–TO_splitting": 427, "zero_point_energy_in_eV_an_atom": 0.041, "entropy_at_298_K_in_J/K_a_mole_of_formula_units": 295.0}}, "run_times": ["rev-vdW-DF2 relaxation of a crystal (22 atoms): 22 s on 16 vCPUs (AMD EPYC).", "rev-vdW-DF2 single point, with a search for lower electronic states (22 atoms): 29 s on 16 vCPUs (AMD EPYC).", "r²SCAN+rVV10 single point, with a search for lower electronic states (22 atoms): 37 s on 16 vCPUs (AMD EPYC).", "optB88-vdW single point, with a search for lower electronic states (22 atoms): 33 s on 16 vCPUs (AMD EPYC).", "RPBE single point, with a search for lower electronic states (22 atoms): 23 s on 16 vCPUs (AMD EPYC).", "rev-vdW-DF2 forces for phonopy's finite displacements, in the DFT code (44 atoms): 190 s on 16 vCPUs (AMD EPYC)."]}